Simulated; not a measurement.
{"formula": "SiTe", "space_group": "Cmc2_1", "property": "band gap under pressure", "method": {"name": "r²SCAN+rVV10, from cells of slightly less and more volume with the shape and atoms relaxed, at 0 K", "program": "dft", "known_error": "In our tests of r²SCAN on nine mostly stiff crystals without moments, the gap's dE/d ln V was on average 1.0 eV from the measured one and its dE/dP 7 meV per GPa, though a soft crystal's error per GPa can be many times that."}, "notes": ["Its molecules, chains or layers are only weakly bound to one another, so the modulus, and any slope per GPa, is rough.", "The slopes leave out spin–orbit coupling, which can change them.", "The remaining notes are on the crystal's structure and ground state.", "Without spin–orbit coupling, a narrow gap in r²SCAN+rVV10 of a compound of Sb, Te, Hg or Tl can be too wide as well as too narrow."], "structure": {"cell": {"a": 3.839, "b": 14.692, "c": 4.066}, "sites": [["Si", "4a", 0, 0.0414, 0], ["Te", "4a", 0, 0.3496, 0.3936]], "relaxed_in": "r²SCAN+rVV10", "starting_structure": "a calculated one from the Alexandria database"}, "values": {"gap_slope_with_pressure_meV_per_GPa": 47.2, "gap_slope_with_log_volume_eV": -1.08, "least_direct_gap_slope_with_log_volume_eV": -1.8, "hydrostatic_bulk_modulus_GPa": 22.9}, "ground_state": {"method": "r²SCAN+rVV10", "program": "dft", "energy_above_hull_meV_per_atom": 58, "band_gap_eV": 0.66, "band_gap_with_spin_orbit_eV": 0.6, "magnetic_order": "none"}, "notes_on_the_results": {"notes": ["With 2% less and more volume (steps of 0.02 in ln V), and the shape and atoms relaxed, the pressure changes by +0.49 and −0.42 GPa, which is a bulk modulus of 22.9 GPa. Each 1% of volume changes a by 0.05%, b by 0.77% and c by 0.18%.", "The r²SCAN+rVV10 gap changes by +25 meV when squeezed and by −19 meV when stretched, so dE/d ln V is −1.08 eV and dE/dP is 47.2 meV per GPa.", "The least direct gap changes by +39 meV when squeezed and by −33 meV when stretched, so its dE/d ln V is −1.80 eV and its dE/dP is 78.4 meV per GPa."]}, "run_times": {"this_property": ["r²SCAN+rVV10 relaxation in a fixed cell, 6 runs (4 atoms, 336 k-points): from 12 s (1 step) to 24 s (4 steps) on 4 vCPUs (AMD EPYC), summing to 1.7 min.", "r²SCAN+rVV10 single point with band energies, 3 runs (4 atoms, 216 k-points): from 10 s (bands at 45 k-points) to 11 s (bands at 76 k-points) on 4 vCPUs (AMD EPYC), summing to 32 s.", "Together these used 8.9 vCPU-minutes."]}}